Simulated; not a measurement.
{"formula": "Cs2PdPoO6", "space_group": "P-3m1", "property": "relaxed structure and formation energy", "method": {"name": "r²SCAN", "program": "our DFT code", "known_error": "On oxides and halides in our tests, it missed measured formation enthalpies by 0.07 eV per atom and volumes by 1% on average."}, "notes": ["A learned potential took the relaxation's first steps, and DFT finished it. No distortion of lower symmetry was looked for, except any that an order of spins or orbitals brings, so the crystal may be unstable against one.", "The values with spin–orbit coupling rest on a further run, with no atom moved. All the others leave it out. In our tests on six compounds, our DFT code and VASP differed by 0.01 eV per atom on average in the coupling's effect on the formation energy.", "The hull is built from a list of measured and predicted phases of these elements, in the same method. Most of those were relaxed by a learned potential and then loosely by DFT, which in a few left the potential's cell as it was.", "In our tests the cohesive energies of 22 transition metals missed by 0.4 eV per atom on average, and a compound carries its elements' errors in proportion.", "Without spin–orbit coupling, which lowers free atoms of Tl, Pb, Bi and Po, the cohesive energy is too high.", "The density takes Po's mass number as 209.", "Our list of phases has no other structure of this formula, so none was compared.", "Nearly all the compounds of Po from which the hull is built are copies of like elements' compounds, so a missing competing phase is likelier than usual.", "Polonium has no stable isotope, so this crystal is radioactive.", "In our tests on compounds of Rh, Ir, Pd, Pt or Au with oxygen or a halogen, the gap in r²SCAN was typically 30 to 50% narrower than HSE06's, which may itself be too wide."], "values": {"formation_energy_eV_per_atom": -1.03, "energy_above_hull_meV_per_atom": 3, "cohesive_energy_eV_per_atom": 3.5, "band_gap_eV": 2.17, "gap_is_direct": true, "least_direct_gap_eV": 2.17, "density_g_per_cm3": 5.56, "volume_Å3_per_atom": 20.24, "magnetic_order": "none", "formation_energy_with_spin_orbit_eV_per_atom": -0.964, "band_gap_with_spin_orbit_eV": 2.18, "least_direct_gap_with_spin_orbit_eV": 2.18, "dimensions_of_bonding": 3, "is_polar": false, "nearest_neighbours_Å": {"Pd–O": 2.02, "Po–O": 2.08, "Cs–O": 3.2}, "neighbours": {"Cs": "12 O (3 at 3.20, 6 at 3.29 and 3 at 3.95 Å) and 3 Pd at 3.87 Å [distorted CsO₁₂ anticuboctahedron]", "Pd": "6 O at 2.02 Å [PdO₆ octahedron, angles 81 to 99°]", "Po": "6 O at 2.08 Å [PoO₆ octahedron, angles 78 to 102°]", "O": "1 Pd at 2.02 Å, 1 Po at 2.08 Å (Pd–O–Po 85°) and 4 Cs (1 at 3.20, 2 at 3.29 and 1 at 3.95 Å)"}, "shortest_distances_of_other_pairs_Å": {"Pd–Po": 2.77}, "lowest_mixture_of_other_formulas": [{"formula": "Cs2Po2O5", "space_group": "Pbca", "share_of_atoms": 0.45, "formation_energy_eV_per_atom": -1.337, "structure_is_by_analogy": true}, {"formula": "CsPd4O8", "space_group": "R-3m", "share_of_atoms": 0.325, "formation_energy_eV_per_atom": -0.666, "structure_is_from": "Alexandria"}, {"formula": "CsO2", "space_group": "C2/c", "share_of_atoms": 0.225, "formation_energy_eV_per_atom": -0.957, "structure_is_from": "our own calculations"}], "energy_above_that_mixture_meV_per_atom": 3}, "structure": {"cell": {"a": 6.496, "c": 5.538}, "sites": [["Cs", "2d", "1/3", "2/3", 0.1708], ["Pd", "1a", 0, 0, 0], ["Po", "1b", 0, 0, 0.5], ["O", "6i", 0.1345, 0.8655, 0.7578]], "relaxed_in": "r²SCAN", "before_relaxation": {"source": "a guess, made by putting other elements into another crystal's structure, with its cell estimated from like compounds, by learned potentials and a fit to DFT's volumes", "space_group": "P-3m1", "cell": {"a": 6.458, "c": 5.52}, "sites": [["Cs", "2d", "1/3", "2/3", 0.1881], ["Pd", "1a", 0, 0, 0], ["Po", "1b", 0, 0, 0.5], ["O", "6i", 0.1352, 0.8648, 0.7564]]}}, "notes_on_the_results": {"notes": ["Through its 6 O, Pd shares faces with 2 Po. Through its 6 O, Po shares faces with 2 Pd. That count leaves out Cs.", "The formation energy is relative to bcc Cs, fcc Pd (ferromagnetic in r²SCAN, unlike the real metal; the moments lower that metal by about 10 meV per Pd atom), simple cubic Po and O₂ molecules.", "The relaxed crystal is itself among the listed phases, one built by analogy with a form of Cs₂PdTeO₆.", "No moments survive from a start with parallel spins.", "The band gap is direct, at Γ."]}, "run_times": {"relaxation_and_ground_state": ["The learned potential PET-MAD, first guess at the structure, which DFT may not use (10 atoms): 15 s on 4 vCPUs (Intel Xeon).", "Our DFT code, r²SCAN single point, 3 runs (10 atoms): from 8 s (36 k-points) to 22 s (48 k-points, spin-polarised) on 4 vCPUs (Intel Xeon), summing to 47 s.", "Our DFT code, r²SCAN relaxation (10 atoms, 48 k-points, 7 steps): 57 s on 4 vCPUs (Intel Xeon).", "Our DFT code, r²SCAN single point with band energies, 2 runs (10 atoms, 48 k-points): 9 s (bands at 3 k-points) and 20 s (bands at 51 k-points) on 4 vCPUs (Intel Xeon).", "Our DFT code, r²SCAN+SOC single point with band energies (10 atoms, 36 k-points, bands at 7 k-points): 65 s on 4 vCPUs (Intel Xeon).", "Together these used 14 vCPU-minutes."]}}